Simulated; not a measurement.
{"formula": "NdSmGeBr2", "space_group": "P3m1", "property": "band gap", "method": {"name": "HSE06, without phonons or spin–orbit coupling", "program": "our DFT code", "known_error": "In our tests on six semiconductors with 4f electrons in the core, HSE06's gap was narrower than the measured one, mostly an edge of absorption, by 0.35 eV on average and by up to 0.6."}, "notes": ["Real 4f levels can lie within the gap, and absorb light below it.", "The remaining notes are on the crystal's structure and ground state.", "Nd and Sm are calculated as trivalent, with their 4f electrons held in the core, so those moments and levels are left out. Their PAW files are pslibrary's, regenerated with an added f projector that was set by agreement with VASP."], "values": {"band_gap_eV": 0.41, "gap_type": "indirect", "valence_top_at": "Γ", "conduction_bottom_at": "M", "least_direct_gap_eV": 0.75, "least_direct_gap_at": "M"}, "structure": {"cell": {"a": 4.24, "c": 9.884}, "sites": [["Nd", "1a", 0, 0, 0], ["Sm", "1b", "1/3", "2/3", 0.3339], ["Ge", "1c", "2/3", "1/3", 0.1692], ["Br", "1a", 0, 0, 0.5098], ["Br", "1b", "1/3", "2/3", 0.8184]], "relaxed_in": "r²SCAN+rVV10", "starting_structure": "a calculated one from the Open Quantum Materials Database"}, "ground_state": {"method": "r²SCAN+rVV10", "program": "our DFT code", "energy_above_hull_meV_per_atom": 1, "band_gap_eV": 0.24, "magnetic_order_without_4f_moments": "none"}, "notes_on_the_results": {"notes": ["The remaining notes are on the crystal's structure and ground state.", "Sm's empty 4f level may really lie below the conduction band, and narrow the gap. Sm is really divalent in salts such as its diiodide, but is held trivalent here. So this crystal may really lie above a mixture that holds Sm²⁺. Nd is really divalent in salts such as its diiodide, but is held trivalent here. So this crystal may really lie above a mixture that holds Nd²⁺."]}, "run_times": {"this_property": ["Our DFT code, HSE06 single point with band energies, 2 runs (5 atoms, 144 k-points): 79 s (bands at 2 k-points) and 2.1 min (bands at 6 k-points) on 16 vCPUs (Intel Xeon)."]}}